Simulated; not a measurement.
{"formula": "Zr4GaN2", "space_group": "Cmcm", "property": "core-level shift in X-ray photoemission", "of": {"line": "Ga 2p", "reference": "gallium, in space group 64"}, "method": {"name": "r²SCAN without spin–orbit coupling, with a core electron lifted to the Fermi level on one atom in a supercell of 70 atoms, and the valence electrons relaxed (ΔSCF). Our own script subtracts the reference crystal's result", "program": "VASP 6.6.1", "known_error": "In our tests on 43 lines of metals it missed the measured shifts by 0.3 eV on average, and Pd's and Pt's in intermetallics were about 0.6 too high."}, "notes": ["A positive shift is a higher binding energy than the reference's. The initial-state part is from the level's depth in the ground state, and the screening part is positive where the hole is screened less well than in the reference. Satellites, vibrations and surfaces are left out.", "The level's depth is from the crystal's own cell, and the screening part from two runs of the supercell with the same settings, with the hole and without. There the hole's atom is a species of its own, and the others may have softer PAW files.", "The reference was calculated at its measured structure."], "values": {"binding_energy_from_the_fermi_level_eV": 1115.76, "binding_energy_shift_eV": -0.64, "initial_state_part_eV": -0.44, "screening_part_eV": -0.2, "counted_from": "the Fermi level", "reference_counted_from": "the Fermi level"}, "structure": {"cell": {"a": 3.389, "b": 11.165, "c": 11.583}, "sites": [["Zr", "4a", 0, 0, 0], ["Zr", "4c", 0, 0.4218, 0.25], ["Zr", "8f", 0, 0.2618, 0.6054], ["Ga", "4c", 0, 0.11, 0.25], ["N", "8f", 0, 0.3671, 0.062]], "relaxed_in": "r²SCAN", "starting_structure": "a calculated one from the Alexandria database"}, "ground_state": {"method": "r²SCAN", "program": "our DFT code", "energy_above_hull_meV_per_atom": 35, "magnetic_order": "none"}, "run_times": {"this_property": ["VASP, r²SCAN ground state with its core levels, 2 runs: 2.0 min (4 atoms, 2,700 k-points) and 5.9 min (14 atoms, 450 k-points) on 16 vCPUs (AMD EPYC).", "VASP, r²SCAN ΔSCF core-level binding energy from a ground state and a core-hole run, 2 runs: 2.7 min (32 atoms, 36 k-points) and 15 min (70 atoms, 3×3×3 k-mesh) on 16 vCPUs (AMD EPYC).", "Together these used 6.8 vCPU-hours.", "Its runs, timed or not, include those on its reference."]}}